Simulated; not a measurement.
{"title": "The residual resistivity of Al3Zr (D023) with a long-range order of 0.74", "composition, at.%": {"Zr": 25.0, "Al": 75.0}, "the perfect crystal": "Al3Zr (D023), I4/mmm (139)", "series": ["The residual resistivity of Al3Zr (D023) as it loses its order", "The residual resistivity of aluminides with a long-range order of about 0.75"], "method": "The Kubo–Greenwood formula, summed by our own script on the levels and velocities of plane-wave PAW DFT in VASP 6.6.1, in r²SCAN, PBEsol and LDA, all on structures that PBEsol relaxed at 400 eV on 2×2×2 k-points. Each method has one self-consistent run on each cell, on 8 other inequivalent k-points, at 400 eV, with a Gaussian smearing of 0.1 eV and the PBE PAW datasets Al and Zr_sv. The runs have no spin, and no moments were tried. A periodic cell conducts perfectly by itself, so each one's conductivity, as a mean over directions, was summed with an added scattering rate η of 0.1 to 0.5 eV (a Lorentzian's half width), and fitted to 1/(ρ + aη) + cη. The result is the cells' mean ρ, and the extrapolation is our own. The atoms are at rest, so it leaves out phonons, as well as grain boundaries, surfaces, spin–orbit coupling and localisation beyond the cell.", "structures found by": "Three supercells of different shapes each had 52 Zr and 156 Al sites. In each, 10 random atoms of each element swapped places. The long-range order is 1 less the shares of each element's sites that hold the other, so that 0 is random. Each cell was shaken and relaxed on the learned potential PET-MAD, and PBEsol then relaxed its atoms and its cell. The disorder is frozen in, and wasn't annealed. We didn't calculate whether the crystal would hold so much, or would hold it in this form, so a real film may instead have other defects, clusters or a second phase.", "our tests": "We compared about 680 of our results with about 3 defects for each 100 sites, in PBEsol, with the dilute limit by another method and program, which they needn't match exactly. In hosts with ample carriers, about 530 defects with no spin gave a median of 0.99 times that limit, with four fifths between 0.78 and 1.22 times, and all between 0.3 and 2.5. Another 70 weak scatterers, whose limit is under 5 µΩ·cm, gave 0.8 to 2.3 times, and 34 that were run with spin 0.2 to 1.9. In semimetals and other hosts with few carriers, 46 gave 0.1 to 3.3 times. That leaves out the cases that we call unresolved and ten whose guests lay in another place, and no larger amount was compared. The functionals share these errors, so their spread is no bound on them.", "lab check": "This method narrowly passed its lab check on crystals. r²SCAN (or PBEsol, for three with moments) was off by a factor of 1.32 on average, where our limit for passing is 1.35, against the measured residual resistivities of 21 crystals with 2 to 26% of vacancies or solutes. It gave 0.6 to 1.3 times the measured value, but 3.5 times for one nitride whose perfect crystal is unstable. It put in the right order all ten pairs that differ only in amount, and whose measured values differ by over 20%. None had interstitials or exchanged atoms, and none was of NiAl, TiN, Ru, Mo, Rh or Ir.", "results": {"r²SCAN": {"the residual resistivity, in µΩ·cm": 149, "the same from each cell alone, µΩ·cm": [147, 148, 151], "the same from η of 0.2 to 0.6 eV, µΩ·cm": 148, "the same for the perfect crystal, which should give zero, µΩ·cm": 1.9, "states at the Fermi level, per eV and atom": 0.37, "the perfect crystal's states there": 0.24, "energy over the perfect crystal, eV per atom": 0.162}, "PBEsol": {"the residual resistivity, in µΩ·cm": 147, "the same from each cell alone, µΩ·cm": [145, 145, 150], "the same from η of 0.2 to 0.6 eV, µΩ·cm": 146, "the same for the perfect crystal, which should give zero, µΩ·cm": 2.5, "states at the Fermi level, per eV and atom": 0.41, "the perfect crystal's states there": 0.26, "energy over the perfect crystal, eV per atom": 0.15}, "LDA": {"the residual resistivity, in µΩ·cm": 147, "the same from each cell alone, µΩ·cm": [145, 145, 151], "the same from η of 0.2 to 0.6 eV, µΩ·cm": 146, "the same for the perfect crystal, which should give zero, µΩ·cm": 2.5, "states at the Fermi level, per eV and atom": 0.41, "the perfect crystal's states there": 0.26, "energy over the perfect crystal, eV per atom": 0.154}}, "the methods' range, as % of their mean": 1, "each element's rough share of the states at the Fermi level within the atoms' spheres, in r²SCAN, %": {"Zr": 74, "Al": 26}, "the relaxed cells, in PBEsol": {"density, g/cm³": 4.1, "the perfect crystal's density, g/cm³": 4.19, "swelling over the perfect crystal with as many sites, % by volume (unsure by 0.5 points or more)": 2.1, "the largest principal strain of any cell against the perfect crystal, at equal volumes, % (unsure by up to 2 points)": 1.5, "rms move of the atoms from their sites, Å": 0.13, "shortest and typical distance from an atom of the first element to the nearest of the second, Å": {"Zr–Zr": [2.79, 3.06], "Zr–Al": [2.73, 2.82], "Al–Al": [2.6, 2.79]}}, "the first cell": {"vectors, Å": [[-8.115, -12.049, 0.028], [12.192, -8.046, -0.019], [-0.038, -0.015, 17.07]], "atoms, Å": [["Al", 0.15, -16.06, 2.27], ["Al", 1.95, -16.0, 0.02], ["Al", -0.1, -14.08, 0.04], ["Al", 2.1, -16.06, 4.32], ["Al", 0.08, -14.0, 4.31], ["Al", 0.04, -16.06, 6.41], ["Al", 0.0, -16.04, 10.67], ["Al", 4.06, -18.06, 8.53], ["Al", 2.05, -16.03, 8.53], ["Al", 3.99, -18.05, 12.82], ["Al", 1.97, -16.05, 12.79], ["Al", 1.96, -18.06, 14.97], ["Al", 2.0, -18.08, 2.1], ["Al", 6.09, -16.01, 0.04], ["Al", 6.04, -16.06, 4.26], ["Al", 4.06, -14.1, 4.26], ["Al", 4.07, -16.05, 6.43], ["Al", 4.03, -16.04, 10.63], ["Al", -4.12, -12.16, 14.88], ["Al", -2.16, -12.1, 0.06], ["Al", -4.13, -10.02, 0.06], ["Al", -2.07, -12.01, 4.3], ["Al", -4.13, -10.04, 4.33], ["Al", -4.06, -12.02, 6.44], ["Al", -4.09, -11.98, 10.68], ["Al", -0.03, -14.04, 8.53], ["Al", -2.06, -11.99, 8.5], ["Al", -0.07, -14.04, 12.79], ["Al", -2.05, -11.97, 12.76], ["Al", -2.14, -14.11, 14.94], ["Al", 1.86, -12.02, 0.07], ["Al", -0.04, -10.08, 17.05], ["Al", 2.01, -12.04, 4.27], ["Al", 0.0, -10.03, 4.32], ["Al", -0.03, -12.02, 6.45], ["Al", 0.0, -12.04, 10.67], ["Al", 4.13, -14.0, 8.54], ["Al", 1.99, -12.05, 8.54], ["Al", 4.0, -14.19, 12.75], ["Al", 1.99, -12.21, 12.75], ["Al", 1.95, -13.91, 15.02], ["Al", 1.97, -13.94, 2.11], ["Al", 4.07, -12.01, 2.26], ["Al", 4.23, -12.27, 14.73], ["Al", 6.13, -12.06, 17.05], ["Al", 4.1, -10.22, 0.05], ["Al", 6.12, -12.08, 4.22], ["Al", 4.05, -10.02, 4.26], ["Al", 4.1, -12.08, 6.35], ["Al", 4.23, -12.16, 10.7], ["Al", 6.12, -14.3, 10.81], ["Al", 8.09, -14.1, 8.58], ["Al", 6.18, -12.16, 8.59], ["Al", -3.94, -6.16, 12.84], ["Al", 6.09, -12.11, 12.84], ["Al", 6.08, -14.07, 15.05], ["Al", 6.07, -14.01, 2.06], ["Al", -2.07, -4.05, 17.04], ["Al", 8.07, -10.09, 17.0], ["Al", -1.95, -4.09, 4.27], ["Al", 8.15, -12.09, 6.43], ["Al", -4.03, -10.03, 8.52], ["Al", 6.1, -16.02, 8.54], ["Al", -4.27, -10.11, 12.86], ["Al", 6.0, -16.15, 12.87], ["Al", -6.12, -10.09, 15.02], ["Al", -6.11, -9.99, 2.17], ["Al", -4.15, -7.96, 2.26], ["Al", -2.11, -8.02, 0.05], ["Al", -4.05, -6.04, 0.03], ["Al", -2.03, -8.01, 4.3], ["Al", 8.16, -14.01, 4.26], ["Al", -4.04, -8.06, 6.41], ["Al", -3.99, -8.14, 10.61], ["Al", -1.98, -10.13, 10.56], ["Al", -2.04, -10.07, 6.37], ["Al", -0.02, -10.06, 8.57], ["Al", -2.04, -8.14, 8.5], ["Al", 0.18, -10.11, 12.82], ["Al", -2.24, -10.1, 15.11], ["Al", -2.16, -9.96, 2.2], ["Al", 2.1, -8.18, 16.99], ["Al", -0.02, -6.09, 17.04], ["Al", 1.98, -8.07, 4.27], ["Al", -0.04, -6.07, 4.27], ["Al", -0.05, -8.13, 6.44], ["Al", 0.02, -8.13, 10.68], ["Al", 2.04, -8.11, 8.59], ["Al", 4.2, -10.04, 12.76], ["Al", 2.1, -8.07, 12.84], ["Al", 1.99, -10.07, 2.16], ["Al", 4.1, -7.97, 14.87], ["Al", 6.04, -8.03, 0.01], ["Al", 4.02, -6.06, 17.05], ["Al", 6.09, -8.1, 4.2], ["Al", 3.97, -6.16, 4.26], ["Al", 4.08, -8.04, 6.43], ["Al", 4.1, -8.01, 10.66], ["Al", 8.07, -10.11, 8.58], ["Al", 6.13, -8.03, 8.5], ["Al", 8.16, -9.98, 12.78], ["Al", 6.19, -7.97, 12.78], ["Al", 5.99, -10.05, 14.98], ["Al", 6.12, -10.08, 2.12], ["Al", 10.1, -8.04, 17.03], ["Al", 8.07, -5.96, 0.0], ["Al", 10.23, -8.01, 4.23], ["Al", 8.23, -6.13, 4.28], ["Al", 8.17, -8.07, 6.41], ["Al", 8.15, -8.0, 10.65], ["Al", -0.03, -2.02, 8.57], ["Al", 10.12, -8.03, 8.51], ["Al", -0.05, -1.98, 12.79], ["Al", 10.14, -8.01, 12.76], ["Al", 10.12, -10.04, 14.88], ["Al", 10.2, -10.05, 2.06], ["Al", 0.0, -6.06, 8.56], ["Al", -2.1, -4.06, 8.6], ["Al", -1.99, -4.01, 12.77], ["Al", -2.03, -6.11, 14.87], ["Al", -2.04, -6.07, 2.13], ["Al", 2.06, -4.04, 16.99], ["Al", -0.03, -2.02, 17.04], ["Al", 1.87, -4.05, 4.28], ["Al", -0.08, -2.0, 4.25], ["Al", 0.01, -4.05, 6.42], ["Al", 0.0, -4.01, 10.69], ["Al", 4.07, -6.02, 8.5], ["Al", 2.05, -4.02, 8.51], ["Al", 4.08, -6.0, 12.8], ["Al", 1.97, -3.95, 12.81], ["Al", 2.04, -6.02, 15.0], ["Al", 1.98, -6.1, 2.1], ["Al", 4.11, -4.03, 14.85], ["Al", 6.07, -4.04, 0.01], ["Al", -4.07, -14.1, 0.02], ["Al", -1.99, -16.09, 4.37], ["Al", -4.19, -13.98, 4.31], ["Al", 4.06, -4.0, 10.64], ["Al", 8.12, -5.99, 8.51], ["Al", 6.03, -4.01, 8.46], ["Al", 8.14, -6.01, 12.78], ["Al", -1.96, -16.06, 12.78], ["Al", 6.06, -6.01, 14.93], ["Al", -6.06, -12.06, 17.05], ["Al", 4.01, -18.05, 17.07], ["Al", -6.17, -12.02, 4.31], ["Al", 4.05, -18.08, 4.25], ["Al", 4.04, -20.06, 6.41], ["Al", 4.03, -20.07, 10.68], ["Al", -4.06, -14.08, 8.49], ["Al", -6.09, -12.01, 8.57], ["Al", -4.1, -14.05, 12.8], ["Al", -6.23, -12.04, 12.83], ["Al", 2.01, -2.02, 14.94], ["Al", 1.98, -1.99, 2.1], ["Zr", 0.0, -16.04, 14.97], ["Zr", 2.02, -18.05, 10.53], ["Zr", 2.05, -18.05, 6.54], ["Zr", 4.01, -16.09, 2.04], ["Zr", 3.96, -16.06, 15.03], ["Zr", 4.01, -13.8, 0.03], ["Zr", -4.14, -12.01, 2.15], ["Zr", -2.07, -14.04, 10.57], ["Zr", -1.98, -14.06, 6.44], ["Zr", -2.0, -14.19, 2.3], ["Zr", -0.1, -11.93, 2.12], ["Zr", -0.23, -12.06, 15.02], ["Zr", 2.02, -14.05, 10.54], ["Zr", 2.02, -14.04, 6.5], ["Zr", 6.11, -14.1, 6.42], ["Zr", 8.22, -12.06, 1.99], ["Zr", 8.13, -12.05, 14.91], ["Zr", 8.24, -10.09, 4.26], ["Zr", 8.01, -12.19, 10.86], ["Zr", -6.18, -10.02, 10.58], ["Zr", -6.13, -10.02, 6.53], ["Zr", -4.17, -8.01, 15.04], ["Zr", -2.06, -8.35, 12.79], ["Zr", -0.05, -8.07, 2.03], ["Zr", 0.01, -8.16, 15.07], ["Zr", 2.14, -10.13, 10.7], ["Zr", 2.05, -10.08, 6.48], ["Zr", 4.13, -10.14, 8.56], ["Zr", 2.33, -10.29, 14.83], ["Zr", 4.0, -8.1, 2.08], ["Zr", 6.1, -9.96, 10.68], ["Zr", 6.12, -10.06, 6.4], ["Zr", 8.19, -8.1, 1.98], ["Zr", 8.09, -8.05, 15.01], ["Zr", 10.16, -10.0, 10.52], ["Zr", 10.2, -10.09, 6.56], ["Zr", -1.98, -6.07, 10.57], ["Zr", -2.0, -6.04, 6.52], ["Zr", 0.05, -6.11, 12.83], ["Zr", 0.02, -4.04, 1.98], ["Zr", -0.09, -3.99, 15.06], ["Zr", 2.08, -6.03, 10.57], ["Zr", 1.93, -6.14, 6.53], ["Zr", 3.88, -4.05, 2.19], ["Zr", 3.97, -4.05, 6.23], ["Zr", 6.12, -5.99, 10.55], ["Zr", 6.19, -6.06, 6.41], ["Zr", 6.16, -5.92, 2.25], ["Zr", 4.07, -20.06, 1.99], ["Zr", 3.99, -20.06, 15.08], ["Zr", 2.02, -1.96, 10.56], ["Zr", 1.91, -1.93, 6.53]]}, "run_times": ["relaxations with the learned potential PET-MAD, and not DFT, 4 runs (208 atoms): 41 to 60 s each on 4 vCPUs (AMD EPYC).", "PBEsol relaxation, in VASP, 4 runs (208 atoms): 794 to 3,616 s each on 32 vCPUs (AMD EPYC, Intel Xeon).", "r²SCAN single point with optical matrix elements, in VASP, 6 runs (208 atoms): 1,981 to 3,060 s each on 32 vCPUs (AMD EPYC, Intel Xeon).", "PBEsol single point with optical matrix elements, in VASP, 6 runs (208 atoms): 833 to 1,572 s each on 32 vCPUs (AMD EPYC, Intel Xeon).", "LDA single point with optical matrix elements, in VASP, 6 runs (208 atoms): 992 to 3,804 s each on 32 vCPUs (AMD EPYC, Intel Xeon)."]}